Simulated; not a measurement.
{"formula": "Na3Li3MnCl8", "space_group": "R-3m", "property": "magnetic ground state among collinear orders", "method": {"name": "r²SCAN+U (U = 1.7 eV on Mn)", "program": "dft", "known_error": "On oxides and halides with a U in our tests, it told rightly whether a magnet has a net moment or is an antiferromagnet in 158 of 184, missed measured ordered moments by 0.3 μB on average, and gave an order to 10 of 11 that really have none. Its competing phases and elements may have used any of our builds. Put on one zero, their energies agreed within 0.13 meV per atom in nine of ten, but about one magnetic run in fifty ended in another state."}, "notes": ["The moments are spins alone, and a site's is that within a sphere whose radius is about 0.4 of its atom's shortest bond.", "In our tests on five chlorides and bromides, the gap in r²SCAN with a U was up to 1.5 eV too narrow."], "caution": "Some of these results are doubtful; see the notes after them.", "structure": {"cell": {"a": 7.493, "c": 19.071}, "sites": [["Na", "9d", 0.5, 0, 0.5], ["Li", "9e", 0.5, 0, 0], ["Mn", "3a", 0, 0, 0], ["Cl", "6c", 0, 0, 0.2569], ["Cl", "18h", 0.1633, 0.8367, 0.0745]], "relaxed_in": "r²SCAN+U (U = 1.7 eV on Mn)", "starting_structure": "a calculated one from the Alexandria database"}, "values": {"magnetic_order": "antiferromagnetic", "kind_of_order_is_decided_in_this_method": true, "net_moment_μB_per_formula_unit": 0.0, "site_moments_μB": {"Mn": [4.5, -4.5]}, "list_of_orders": [{"order": "the ground state's order (spins opposed in 2/3 of the Mn–Mn pairs at 7.49 Å and 2/3 at 7.69 Å)", "energy_meV_per_magnetic_atom": -0.6}, {"order": "spins opposed in 2/3 of the Mn–Mn pairs at 7.49 Å and 1/3 at 7.69 Å", "energy_meV_per_magnetic_atom": -0.5}, {"order": "spins opposed in none of the Mn–Mn pairs at 7.49 Å and all at 7.69 Å", "energy_meV_per_magnetic_atom": -0.3}, {"order": "parallel spins", "energy_meV_per_magnetic_atom": 0}]}, "ground_state": {"method": "r²SCAN+U", "program": "dft", "energy_above_hull_meV_per_atom": 9}, "notes_on_the_results": {"notes": ["By their coarse meshes of k-points, the list's energies can be several meV off.", "Spins are opposed in 2/3 of the Mn–Mn pairs at 7.49 Å and in 2/3 at 7.69 Å. The spins form alternating (012) layers, 5.4 Å apart. With its spins parallel, the net moment is 5.00 μB per formula unit, which counts the spin outside the spheres too. The spins lie 7.5 Å or more apart and hardly couple, so they would be paramagnetic at all but the lowest temperatures.", "This is the lowest state found from four collinear starts. The list's distances and energies, per Mn, are from rougher runs with fewer k-points, on the structure relaxed from parallel spins. With the full k-points, and relaxed only where that promised a gain, this state lies 0.6 meV per Mn below parallel spins. Relaxing this order promised next to no gain, so its structure is the one to which the parallel start relaxed."]}}